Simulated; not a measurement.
{"formula": "Cr3Ir", "space_group": "Pm-3n", "property": "phonon spectrum", "method": {"name": "harmonic phonons by finite displacements in r²SCAN", "program": "The DFT code for the forces and phonopy 4.13 for the interpolation, with our own scripts for the force constants and sums", "known_error": "In our tests on crystals that r²SCAN makes magnetic metals, the highest optical frequency at Γ, without any longitudinal shift, was typically 4% from the measured one and at worst 19% (12 crystals), but it gave a stable ferromagnet (hcp Co) a large imaginary mode in two programs."}, "notes": ["The force constants are from frozen waves at 6 distinct wavevectors, on a superlattice that is at least 13 Å across.", "Its magnetic state has less symmetry than its space group, as has any distortion that comes with it, which can split modes, and where it makes two kinds of one named point, the softer is listed.", "The electrons are smeared by 0.15 eV, which weakens any anomaly that comes from the Fermi surface.", "The sums over the modes are given whether or not the crystal survives to each temperature, and leave out anharmonicity, thermal expansion, the electrons' part and the spins' part.", "The k-points can move a metal's low modes far: in our tests a denser mesh raised one by half in one metal, and made a large imaginary one real in another.", "An instability that the Fermi surface causes between the calculated wavevectors could be missed, as could a weak one to a uniform strain.", "The Debye temperature is that of a Debye spectrum with the same mean frequency, and can lie far from the usual one, which rests on the sound waves.", "The dispersion's lines are in the reciprocal axes of the conventional cell, and run from Γ up to the wave that doubles the primitive cell. A point with * is interpolated, which is least sure for the lowest branches, and can make a real mode imaginary. The moments make some equivalent directions unlike. Each line is only one of those, and its indices don't say which.", "The values leave out spin–orbit coupling.", "The remaining notes are on the crystal's structure and ground state.", "A real form can lie above another if it is made at high pressure or temperature. DFT can also misrank two forms, as r²SCAN puts rutile above anatase, and hcp Co above bcc.", "r²SCAN puts the magnetic metals Cr, Fe and Co too low in energy beside many of their compounds, so one that has been made can seem unstable, most of all where that element is among its competing phases.", "r²SCAN can give a metal moments that are too large, or that the real one lacks, and can choose the wrong order."], "caution": "The crystal's structure or ground state is in some doubt; see the notes after the results.", "structure": {"cell": {"a": 4.716}, "sites": [["Cr", "6c", 0.25, 0, 0.5], ["Ir", "2a", 0, 0, 0]], "relaxed_in": "r²SCAN", "starting_structure": "a measured one from the Crystallography Open Database"}, "values": {"has_imaginary_modes": false, "highest_frequency_cm-1": 289, "optical_frequencies_at_gamma_cm-1": [108, 113, 113, 165, 165, 166, 193, 193, 200, 203, 224, 224, 239, 239, 242, 250, 250, 270, 272, 288, 288], "frequencies_at_zone_boundary_cm-1": {"X": [83, 83, 94, 94, 115, 115, 153, 153, 184, 184, 202, 202, 216, 216, 222, 222, 241, 241, 244, 244, 268, 268, 286, 286], "M": [94, 104, 107, 108, 112, 133, 158, 168, 177, 178, 189, 196, 200, 222, 242, 249, 249, 251, 255, 259, 261, 262, 264, 283], "R": [111, 111, 111, 111, 117, 117, 195, 195, 199, 199, 199, 199, 213, 213, 213, 213, 258, 258, 260, 260, 260, 260, 289, 289]}, "dispersion_cm-1": {"(ζ, 0, 0)": {"ζ = 0": [0, 0, 0, 108, 113, 113, 165, 165, 166, 193, 193, 199, 203, 224, 224, 239, 239, 242, 250, 250, 270, 272, 288, 288], "ζ = 1/8*": [25, 26, 47, 108, 112, 113, 163, 167, 172, 192, 194, 198, 203, 220, 221, 234, 239, 241, 252, 253, 270, 271, 287, 287], "ζ = 1/4*": [48, 50, 85, 108, 109, 114, 156, 173, 188, 190, 191, 202, 203, 209, 220, 228, 235, 239, 252, 260, 268, 270, 287, 287], "ζ = 3/8*": [68, 72, 100, 105, 107, 115, 150, 170, 179, 187, 203, 203, 203, 220, 222, 225, 228, 238, 247, 259, 265, 269, 286, 286], "ζ = 1/2": [83, 83, 94, 94, 115, 115, 153, 153, 184, 184, 202, 202, 216, 216, 222, 222, 241, 241, 244, 244, 268, 268, 286, 286]}, "(ζ, ζ, 0)": {"ζ = 0": [0, 0, 0, 108, 113, 113, 165, 165, 166, 193, 193, 199, 203, 224, 224, 239, 239, 242, 250, 250, 270, 272, 288, 288], "ζ = 1/8*": [32, 43, 58, 111, 112, 113, 163, 173, 175, 193, 194, 197, 205, 214, 217, 230, 242, 245, 250, 254, 270, 271, 288, 288], "ζ = 1/4*": [61, 78, 101, 109, 112, 117, 164, 183, 187, 194, 196, 199, 200, 206, 208, 220, 246, 248, 252, 257, 267, 270, 287, 287], "ζ = 3/8*": [85, 100, 106, 109, 114, 126, 165, 175, 175, 184, 194, 194, 199, 221, 227, 229, 248, 251, 255, 259, 263, 267, 277, 285], "ζ = 1/2": [94, 104, 107, 108, 112, 133, 158, 168, 177, 178, 189, 196, 200, 222, 242, 249, 249, 251, 255, 259, 261, 262, 264, 283]}, "(ζ, ζ, ζ)": {"ζ = 0": [0, 0, 0, 108, 113, 113, 165, 165, 166, 193, 193, 199, 203, 224, 224, 239, 239, 242, 250, 250, 270, 272, 288, 288], "ζ = 1/8*": [47, 50, 69, 110, 112, 114, 170, 171, 178, 194, 195, 197, 200, 214, 215, 228, 236, 250, 251, 256, 269, 270, 287, 288], "ζ = 1/4": [85, 90, 108, 109, 116, 119, 178, 183, 185, 188, 196, 204, 205, 209, 211, 223, 226, 252, 254, 263, 264, 274, 285, 287], "ζ = 3/8*": [107, 107, 110, 112, 118, 118, 179, 182, 192, 195, 196, 203, 217, 217, 225, 226, 238, 243, 244, 267, 271, 274, 284, 285], "ζ = 1/2": [111, 111, 111, 111, 117, 117, 195, 195, 199, 199, 199, 199, 213, 213, 213, 213, 258, 258, 260, 260, 260, 260, 289, 289]}}, "density_of_states": {"bin_width_cm-1": 20, "percent_of_modes": [0, 0, 1, 2, 5, 15, 2, 1, 7, 15, 10, 11, 12, 11, 7]}, "mean_frequency_cm-1": 195, "mean_frequency_by_element_cm-1": {"Cr": 219, "Ir": 125}, "debye_temperature_of_the_mean_frequency_K": 375, "widest_gap_cm-1": 16, "branch_groups": [{"branches": 6, "range_cm-1": [0, 133], "kinetic_energy_percent": {"Ir": 82, "Cr": 18}}, {"branches": 18, "range_cm-1": [149, 289], "kinetic_energy_percent": {"Cr": 94}}], "zero_point_energy_meV_per_atom": 36.3, "vibrational_free_energy_meV_per_atom": {"50 K": 36, "100 K": 34, "200 K": 19, "298 K": -7, "600 K": -126, "1000 K": -344}, "vibrational_entropy_J_per_K_mol_atoms": {"50 K": 1.8, "100 K": 7.9, "200 K": 20.2, "298 K": 29.0, "600 K": 45.8, "1000 K": 58.3}, "isochoric_heat_capacity_J_per_K_mol_atoms": {"50 K": 4.7, "100 K": 13.6, "200 K": 21.0, "298 K": 23.0, "600 K": 24.4, "1000 K": 24.8}, "isochoric_specific_heat_at_298_K_J_per_g_K": 0.265, "mean_on_site_force_constant_N_per_m": {"Cr": 154, "Ir": 204}, "rms_displacement_along_one_axis_at_298_K_Å": {"Cr": 0.065, "Ir": 0.059}, "rms_displacement_along_one_axis_at_0_K_Å": {"Cr": 0.04, "Ir": 0.028}}, "measured": ["Measured: Debye temperature 449 K (A15).", "Measured: Debye temperature 449 K (calorimetric, specific heat)."], "ground_state": {"method": "r²SCAN", "program": "dft", "energy_above_hull_meV_per_atom": 89, "magnetic_order": "antiferromagnetic"}, "notes_on_the_results": {"notes": ["The zone's boundary is listed only where a wave doubles the cell. The softest mode there has 70% of its kinetic energy on Ir and 30% on Cr, and moves the atoms mostly across the wavevector. Ir moves furthest.", "The forces are those of its calculated antiferromagnetic order at 0 K.", "The remaining notes are on the crystal's structure and ground state.", "Another structure of this formula, one built by analogy with a form of Mn₃Ir, in space group Cmcm, lies 7 meV per atom below the crystal.", "In its magnetic order, a distortion strains the crystal by up to 1.2%, which is averaged out in the structure that is given."]}, "run_times": {"this_property": ["r²SCAN single point, 31 runs (spin-polarised): from 22 s (8 atoms, 1,024 k-points) to 7.2 min (32 atoms, 256 k-points) on 16 vCPUs (AMD EPYC), summing to 98 min.", "phonopy, phonon spectrum and thermal properties from given force constants (8 atoms): 1 s on 4 vCPUs (Intel Xeon).", "phonopy, phonon density of states from given force constants (8 atoms): 1 s on 4 vCPUs (Intel Xeon).", "phonopy, phonon dispersion from given force constants (8 atoms): 1 s on 4 vCPUs (Intel Xeon).", "Together these used 26 vCPU-hours."]}}